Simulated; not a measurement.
{"formula": "SrPdSn2", "space_group": "Cmcm", "property": "optical response and colour of a metal", "method": {"name": "r²SCAN", "program": "dft", "known_error": "In our tests on 21 metals, its reflectance near 633 nm missed the measured one by 4 percentage points in the median, but by 19 to 28 in copper, TiN and AuAl₂, and in an earlier test by 38 in VN."}, "notes": ["The spectrum is that of independent particles, without local fields or spin–orbit coupling. The free electrons' damping isn't calculated, but taken as 0.1 eV. The transitions between bands are smeared by 0.1 eV, and their lifetimes, which would smooth peaks and dips, are left out.", "A reflectance is a flat surface's at normal incidence, and the colour is that of its mirror reflection in daylight. They and ε are means over polarisations. The film is free-standing and has that mean ε, and the sunlight is AM1.5G. The sphere is far smaller than the wavelength, and a value for a range is a mean over photon energy. The dip is the lowest clear local minimum from 390 to 750 nm, and its place is only rough.", "The lowest plasmon is taken as the first energy at which ε₁ rises through zero with an ε₂ under 2, or under 5 if that zero is sharp. The strongest peak of energy loss can lie far higher. Over 8 eV ε₁ often grazes zero, so the plasmon can be many eV wide, and another zero could have counted. Its energy hasn't been tested against measurement."], "values": {"unscreened_plasma_energy_of_free_electrons_eV": 4.42, "least_unscreened_plasma_energy_over_polarisations_eV": 4.1, "polarisation_of_plasmon_and_onset": "along c", "lowest_plasmon_eV": 12.32, "interband_onset_eV": null, "reflectance_percent": {"450 nm": 48, "550 nm": 45, "633 nm": 44, "650 nm": 44}, "permittivity_at_633_nm": {"ε1": 3.3, "ε2": 14}, "dip_in_reflectance": {"wavelength_nm": 670, "reflectance_percent": 44}, "interband_ε2": {"0.5 eV": 43, "0.75 eV": 23, "1 eV": 19, "1.25 eV": 14, "1.5 eV": 12, "2 eV": 14, "3 eV": 15, "5 eV": 5.2}, "colour_CIELAB": {"L*": 73, "a*": 1, "b*": -4, "C*": 4}, "sunlight_absorbed_by_an_opaque_piece_percent": 46, "daylight_through_a_10_nm_film_percent": 31, "width_of_hyperbolic_range_eV": 0.0, "absorption_of_a_small_sphere_in_water_um2_per_um3": {"400 to 700 nm": 16, "700 to 1350 nm": 9.1}, "mean_interband_ε2_from_800_to_2500_nm": 20}, "structure": {"cell": {"a": 4.444, "b": 12.043, "c": 7.619}, "sites": [["Sr", "4c", 0, 0.061, 0.25], ["Pd", "4c", 0, 0.79, 0.25], ["Sn", "8f", 0, 0.3454, 0.05]], "relaxed_in": "r²SCAN", "starting_structure": "a calculated one from the Alexandria database"}, "ground_state": {"method": "r²SCAN", "program": "dft", "energy_above_hull_meV_per_atom": 9, "magnetic_order": "none"}, "notes_on_the_results": {"notes": ["The free electrons' plasma energy is 4.42 eV (4.5 along a, 4.1 along b and 4.6 along c). The plasmon is given for light polarised along c, where the crystal conducts best. That polarisation's ε₁ first rises through zero at 1.78 eV, but with an ε₂ of 14 that is too damped to count as a plasmon. The lowest zero that is sharp, or has little loss, is the plasmon at 12.32 eV.", "Up to 8 eV, the mean ε₂ of the transitions between bands has a local peak of 16 at 2.8 eV. For light polarised along c, the ε₂ of the transitions between bands is already over 1 at 0.3 eV, the lowest energy that is looked at, so no onset is given. A clear window, in which it stays under 1 just above the plasmon, is looked for only where the plasmon lies under 5 eV.", "At 633 nm, depending on the polarisation, it reflects 41% along a, 45% along b and 46% along c, a contrast of 5 points.", "The absorption of a small sphere of it in water has no strong, clear peak between 0.5 and 5 eV, but rises to 91 μm² per μm³ by 5 eV. The sphere's plasmon needs ε₁ near −3.5 and a small ε₂.", "From 2.46 eV to 2.92 eV, ε₁ is negative for one polarisation and positive for another, and that is the widest of several such stretches. But to count as hyperbolic it has to be larger in size than ε₂ in both, and no such range is 0.05 eV wide. Within that stretch it comes nearest at 2.83 eV, where ε is 2.8 + 19i along a, −1.9 + 14i along b and 2.1 + 17i along c.", "The remaining notes are on the crystal's structure and ground state.", "The crystal lies 9 meV per atom above another structure of this formula, one built by analogy with a form of SrNiSn₂, in space group Cmcm too but with its atoms arranged differently."]}, "run_times": {"this_property": ["r²SCAN single point with independent-particle optics (8 atoms, 300 k-points, 134 bands, k·p interpolation between the k-points): 2.3 min on 4 vCPUs (AMD EPYC)."]}}